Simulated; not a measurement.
{"formula": "SrMg2S3", "space_group": "P-3m1", "property": "electric field gradients and quadrupole couplings", "method": {"name": "r²SCAN", "program": "dft", "known_error": "In our tests on 74 crystals, 83 quadrupole couplings of various elements lay typically 10% from the measured ones, and within 25% four times in five, though small ones can be far off."}, "notes": ["The gradients are for atoms at rest. Vzz is the tensor's principal value of largest size. A coupling is the size of eQVzz/h, for the isotope's tabulated quadrupole moment Q (Stone, IAEA, INDC(NDS)-0833, 2021). A site's number counts its element's sites in the structure's order.", "The remaining notes are on the crystal's structure and ground state.", "The gap in r²SCAN is typically 20 to 30% too narrow, by our tests."], "structure": {"cell": {"a": 3.875, "c": 9.542}, "sites": [["Sr", "1a", 0, 0, 0], ["Mg", "2d", "1/3", "2/3", 0.3461], ["S", "1b", 0, 0, 0.5], ["S", "2d", "1/3", "2/3", 0.8029]], "relaxed_in": "r²SCAN", "starting_structure": "a calculated one from the Open Quantum Materials Database"}, "values": {"sites": {"Sr": {"Vzz_1e21_V_per_m2": -3.72, "asymmetry": 0.0, "isotope": "87Sr", "quadrupole_coupling_size_MHz": 27.4, "highest_NQR_line_MHz": 4.57}, "Mg": {"Vzz_1e21_V_per_m2": 0.23, "asymmetry": 0.0, "Vzz_axis": "along c", "isotope": "25Mg", "quadrupole_coupling_size_MHz": 1.08, "highest_NQR_line_MHz": 0.325}, "S1": {"Vzz_1e21_V_per_m2": -2.69, "asymmetry": 0.0, "isotope": "33S", "quadrupole_coupling_size_MHz": 4.51, "highest_NQR_line_MHz": 2.26}, "S2": {"Vzz_1e21_V_per_m2": -0.063, "asymmetry": 0.0, "isotope": "33S", "quadrupole_coupling_size_MHz": 0.105, "highest_NQR_line_MHz": 0.053}}}, "ground_state": {"method": "r²SCAN", "program": "dft", "energy_above_hull_meV_per_atom": 76, "magnetic_order": "none"}, "run_times": {"this_property": ["r²SCAN single point with electric field gradients (6 atoms, 400 k-points): 6 s on 4 vCPUs (AMD EPYC)."]}}